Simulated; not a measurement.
{"property": "capture of carriers at a defect's level", "host": "monoclinic ZrO₂", "formula": "ZrO2", "space_group": "P2_1/c", "defect": "Cd on a site of Zr", "symbol": "Cd_Zr", "level": "(+2/+1)", "series": ["Capture at the levels of Cd_Zr in monoclinic ZrO₂", "Capture at the (+2/+1) level of Cd_Zr in monoclinic ZrO₂, alone and with a neighbouring defect", "Capture at the (+2/+1) level of defects on a site of Zr in monoclinic ZrO₂", "Capture at the (+2/+1) level of Cd on a cation's site, in several hosts"], "method": "Every value is calculated by DFT, and not measured, in our plane-wave PAW DFT code. Each is under its method's name: the screened hybrid HSE06; DD-r²SCAN, which is r²SCAN with a share of 1/ε∞ = 0.206 of unscreened exact exchange; the middle-range hybrid HISS; or plain r²SCAN, whose gap is too narrow. The cell has 144 sites, on r²SCAN's lattice, with one mean-value k-point and smooth cutoffs centred on 510 eV (HSE06 and HISS) and 540 eV (DD-r²SCAN and r²SCAN). Each charge's start came from a search of many sites, shapes and spins in r²SCAN and HSE06. HSE06 relaxed those starts. To find two states that a downhill path joins, one charge's structure is then given the other charge and relaxed. Each method relaxed both states at those spins, and followed each along the line through the minima, with closed shells kept unpolarised. Lower electronic states were searched for at both minima's structures, and not at the other points. The points take a looser SCF tolerance than the default, which moved a test's energy by under 0.2 meV. Where the carrier leaves its orbital on the defect, the difference of the two curves is extended as a straight line. Levels have Kumagai and Oba's correction (Phys. Rev. B 89, 195205), and count from that method's own band edges. The ions beyond the cell are added, as a second vibration that a point charge displaces, to the relaxation energies, Huang–Rhys factors, light, barriers and cross-sections. Cross-sections follow Alkauskas, Yan and Van de Walle (Phys. Rev. B 90, 075202), on each method's anharmonic curves. All take HSE06's electron–phonon coupling with the bands within 26 meV of the edge, uncorrected for the cell's charge, and a point charge's Sommerfeld factor at HSE06's harmonic mean mass. That analysis is by our own code. There is no spin–orbit coupling, dispersion term, vibrational entropy or narrowing of the gap by vibrations.", "lab_check": {"result": "This kind missed most of the marks that were set before it was compared with measurements. Only its levels passed. The figures are HSE06's, mostly for Si, Ge and GaN, and no gate oxide or silicon nitride was checked.", "levels": "Passed in HSE06 and DD-r²SCAN, and missed in the other two. 55 of 57 were found, and missed by 0.13 eV on average (10% of the gap), and by up to 0.67. DD-r²SCAN's missed by 0.13, HISS's by 0.18 and r²SCAN's by 0.28. Differences within a host missed by 0.14 eV, which is 90% of their mean size, though those over 0.2 eV had the right sign in 93% of pairs. The only three in oxides (Ga₂O₃ and ZnO) were all about 0.4 eV too shallow (34 to 71% of their depth). HSE06's gaps of GaN and AlN are 8% too narrow, and the other hybrids' 5 to 16% too wide. Oxides' gaps may be further off.", "relaxation_energies": "Missed. 20 were too large by 0.17 eV on average (53% of the measured mean), as an offset and not a factor, and the other hybrids' were larger still. In GaN about 0.07 eV of that comes from how the measured ones are defined. Changes within a host were good to 28%, and those over 0.1 eV had the right sign in 96% of pairs. Ten phonon energies were 37% too low, largely as they leave out the ions beyond the cell.", "light": "Missed. All 16 energies were too low, by 0.45 eV on average (17%; DD-r²SCAN's missed by 12% and HISS's by 11%) and by up to 1.3 in ZnO, though changes over 0.2 eV within a host all had the right sign. Ten widths in GaN were within 11% on average, but their order was unreliable.", "cross_sections": "Missed badly. 30 of 44 got a value. The 16 that release under three times their relaxation energy were off by a median factor of 10, and by up to 10⁵. The other 14 were off by a median factor of about 6,000, and by up to 10¹⁰ or more, nearly all too low, as were all 7 at attractive centres.", "barriers": "Missed. The cross-sections' own had a value for only 11, which missed by 0.02 eV on average, or as much as their size. Of the 16 classical barriers on the curves, 8 were under 0.1 eV, and the rest were 0.12 to 2.3 eV. So a high barrier or a small cross-section here doesn't show that the real capture is slow."}, "known_error": "A random sample, of 69 levels of 25 defects, was repeated in HSE06 in a cell about twice as large, at one k-point. In gaps over 2 eV the levels moved by 0.3% of the gap on average, the relaxation energies by 1.5% of their mean and the barriers by 5% of theirs. In narrower gaps those were 1.3%, 7% and 27%, the last mostly in a few cases. Cross-sections typically moved under twofold, but at worst by over 10⁵ (in Ge). By the later, fuller set of those repeats, about one in nine distances between the minima, and one in seven Huang–Rhys factors, moved by 10% or more. Searching 26 crossings in all coordinates changed their barriers by about 20% of their mean, and lowered 5 by over 0.1 eV. In a small cell, VASP's HSE06 repeated 172 sums of the two relaxation energies to 0.3% of their mean in the wider gaps, and to 0.5% in the narrower. In one more it ended in another electronic state, and was 55% higher. A barrier that rests on an extended curve is rough. Searching 47 defects again, with three times the random moves, found a state that was over 0.1 eV lower at 5 of their 154 stable charges (3%), all in oxides.", "definitions": "Q is the mass-weighted distance along the straight line from the higher charge's minimum (x = 0) to the lower's (x = 1). A charge's relaxation energy is its energy at the other's structure above its own minimum. Its phonon energy is from the cell's curvature along Q about that minimum, and its Huang–Rhys factor counts the phonons in its relaxation. A barrier on the curves is the least classical energy at which the two states meet, with the carrier at its band's edge. Tunnelling or a crossing off the line can make a real activation energy far lower, and a repulsive centre's field adds to it. Marcus's is (released − λ)²/4λ, for the mean relaxation energy λ, where the two are within twofold. A capture is inverted if it releases more than the final charge's relaxation energy. Light's energies are vertical ones, between the level and that band's edge. They're given where they lie in the gap and both charges keep the carrier on the defect, and don't show that it glows. A width is at half height, for a Gaussian. It takes one vibration along the line for all those in the cell, and so is narrower than they would give wherever soft and stiff ones both take part. A cross-section is for direct capture by many phonons alone, into one final structure, and is the coefficient over √(3kT/m), with the density-of-states mass. It leaves out capture through excited or hydrogen-like states, other vibrations, Auger capture and light, so a real one can be far larger. The carrier is taken to be in its band, though many oxides trap holes by themselves. A host's atom between the sites, with an empty site beside it, has sometimes just swung aside by about 1 Å, with its bonds whole. A small v is a vacancy.", "notes_with_values_in_HSE06_unless_they_name_another_method": ["In this host HSE06 traps a hole with no defect, about 0.18 eV from its band's edge. So a defect binds one only by as much as its level is deeper than that.", "Some of these results are doubtful; see the notes after them."], "band_gap_eV": {"HSE06": 5.29, "DD-r²SCAN": 6.01, "HISS": 6.14, "r²SCAN": 4.15}, "level_above_valence_band_eV": {"HSE06": 0.34, "DD-r²SCAN": 0.77, "HISS": 0.91, "r²SCAN": -0.14}, "distance_between_the_minima_u½Å": {"HSE06": 2.79, "DD-r²SCAN": 2.86, "HISS": 3.03, "r²SCAN": 0.6}, "longest_move_of_an_atom_Å": {"HSE06": 0.18, "DD-r²SCAN": 0.16, "HISS": 0.17, "r²SCAN": 0.04}, "part_of_each_relaxation_energy_from_ions_beyond_the_cell_eV": 0.27, "states": [{"charge": 2, "net_spin_μB": 2, "structure_in_HSE06": "One Cd lies on a 7-fold site of Zr, with 6 O at 2.18 to 2.33 Å. Of the host's other atoms, these have drawn together: O–O from 2.80 to 1.44 Å.", "relaxation_is_a_rough_one_from_an_extended_curve_in": "HSE06, DD-r²SCAN and r²SCAN", "relaxation_energy_eV": {"HSE06": 1.08, "DD-r²SCAN": 1.12, "HISS": 1.33, "r²SCAN": 0.3}, "phonon_energy_meV": {"HSE06": 30, "DD-r²SCAN": 31, "HISS": 32, "r²SCAN": 28}, "Huang_Rhys_factor": {"HSE06": 30.0, "DD-r²SCAN": 31.0, "HISS": 37.0, "r²SCAN": 4.2}}, {"charge": 1, "net_spin_μB": 1, "structure_in_HSE06": "One Cd lies on a 7-fold site of Zr, with 6 O at 2.14 to 2.40 Å. Of the host's other atoms, these have drawn together: O–O from 2.80 to 1.44 Å.", "relaxation_energy_eV": {"HSE06": 1.17, "DD-r²SCAN": 1.26, "HISS": 1.44, "r²SCAN": 0.32}, "phonon_energy_meV": {"HSE06": 35, "DD-r²SCAN": 35, "HISS": 35, "r²SCAN": 34}, "Huang_Rhys_factor": {"HSE06": 29.0, "DD-r²SCAN": 31.0, "HISS": 36.0, "r²SCAN": 4.6}}], "electron_capture": {"reaction": "Cd_Zr(+2) + e⁻ → Cd_Zr(+1)", "centre": "attractive", "energy_released_eV": {"HSE06": 4.95, "DD-r²SCAN": 5.24, "HISS": 5.23, "r²SCAN": 4.3}, "barrier_rests_on_an_extended_curve_in": "HSE06, DD-r²SCAN, HISS and r²SCAN", "barrier_on_the_curves_eV": {"HSE06": "over 2.5", "DD-r²SCAN": "over 2.5", "HISS": "over 2.5", "r²SCAN": "over 2.5"}, "Marcus's_barrier_eV": {"HSE06": "over 2.5", "DD-r²SCAN": "over 2.5", "HISS": "over 2.5", "r²SCAN": "over 2.5"}, "emitted_light_eV": {"HSE06": 3.78, "DD-r²SCAN": 3.98, "HISS": 3.79, "r²SCAN": 3.98}, "its_width_at_0_K_eV": {"DD-r²SCAN": 0.5, "HISS": 0.56, "r²SCAN": 0.38}, "doubts_on_the_cross_section": "In HSE06 the capture releases over three times its relaxation energy, where one vibration gives far too little, and other routes usually take over. The coupling was taken at a minimum beyond the stretch over which the curves follow one orbital, so it may be another orbital's. An attractive centre often captures much faster through its hydrogen-like states.", "direct_multiphonon_cross_section_at_300_K_cm²": {"HSE06": "under 1e-24", "DD-r²SCAN": "under 1e-24", "HISS": "under 1e-24", "r²SCAN": "under 1e-24"}, "in_HSE06": {"coupling_eV_per_u½Å": 0.015, "coupling_taken_at": "Cd_Zr(+2)", "Sommerfeld_factor_at_300_K": 19.0}}, "hole_capture": {"reaction": "Cd_Zr(+1) + h⁺ → Cd_Zr(+2)", "centre": "repulsive", "energy_released_eV": {"HSE06": 0.34, "DD-r²SCAN": 0.77, "HISS": 0.91, "r²SCAN": -0.14}, "barrier_rests_on_an_extended_curve_in": "HSE06, DD-r²SCAN and HISS", "barrier_on_the_curves_eV": {"DD-r²SCAN": 0.03, "HISS": 0.04}, "Marcus's_barrier_eV": {"HSE06": 0.14, "DD-r²SCAN": 0.04, "HISS": 0.04, "r²SCAN": 0.17}, "absorbed_light_that_frees_the_carrier_eV": {"HSE06": 1.51, "DD-r²SCAN": 2.03, "HISS": 2.35, "r²SCAN": 0.18}, "doubts_on_the_cross_section": "The coupling was taken at a minimum beyond the stretch over which the curves follow one orbital, so it may be another orbital's.", "direct_multiphonon_cross_section_at_300_K_cm²": {"HSE06": 3.4e-19, "DD-r²SCAN": 2e-17, "HISS": 1.3e-17, "r²SCAN": 5.3e-21}, "its_range_among_the_hybrids_in_decades": 1.8, "in_HSE06": {"coupling_eV_per_u½Å": 0.025, "coupling_taken_at": "Cd_Zr(+2)", "Sommerfeld_factor_at_300_K": 0.0033, "coefficient_at_300_K_cm³_per_s": 2.2e-12, "cross_section_cm²": {"150 K": 7.1e-21, "450 K": 2.2e-18}, "its_activation_energy_near_300_K_eV": 0.13}}, "agreement_between_methods": {"the_level_lies": {"in the gap's lower half": "HSE06, DD-r²SCAN and HISS", "outside the gap": "r²SCAN"}, "the_lower_barrier_on_the_curves_is": {"the hole's": "HSE06, DD-r²SCAN, HISS and r²SCAN"}, "the_electron's_capture_is": {"inverted": "HSE06, DD-r²SCAN, HISS and r²SCAN"}, "the_hole's_capture_is": {"not inverted": "HSE06, DD-r²SCAN, HISS and r²SCAN"}, "range_of_λ_among_the_hybrids_as_percent_of_its_mean": 21}, "atoms_in_HSE06": {"orbital_that_takes_the_carrier": "By Löwdin's projections at x = 0.5 and one k-point, which can make like atoms differ, it has 63% on O2 (mostly p) and 10% on O7 (mostly p), and 3% on the half of the atoms that is furthest from the defect.", "bonds_and_near_distances_that_change_most_Å_from_+2_to_+1": ["Zr2–O2 2.284 → 2.051", "Zr2–O10 2.154 → 2.328", "Zr1–O2 2.159 → 2.054", "Zr3–O7 2.218 → 2.132", "O9–Zr4 2.321 → 2.241", "O6–Cd1 2.325 → 2.403"], "columns": "atom | place at x = 0, in Å from the defect's middle | move to x = 1, in Å | moments at x = 0 and 1, in μB | Bader charges likewise", "nearest_atoms": ["Cd1 | 0.00 0.00 0.00 | -0.13 0.06 -0.02 | 0.03 0.02 | 1.38 1.38", "O1 | 0.59 1.51 1.46 | 0.00 0.00 0.00 | 0.00 0.00 | -1.35 -1.35", "O2 | -1.88 0.97 -0.56 | -0.15 -0.05 0.08 | 0.79 0.03 | -0.81 -1.29", "O3 | 1.38 -1.32 -1.16 | -0.03 0.03 0.01 | 0.00 0.00 | -1.36 -1.37", "O4 | -1.37 -1.71 0.53 | 0.03 -0.08 -0.05 | 0.81 0.78 | -0.80 -0.82", "O5 | 1.01 1.56 -1.33 | -0.01 0.01 0.00 | 0.01 0.00 | -1.35 -1.35", "O6 | 0.99 -1.23 1.70 | -0.01 0.02 -0.01 | 0.00 0.00 | -1.36 -1.36", "Zr1 | -2.82 0.36 -2.40 | 0.05 0.05 0.08 | 0.00 0.00 | 2.72 2.72", "O7 | -1.52 1.88 -2.88 | 0.02 0.02 -0.09 | 0.11 0.00 | -1.28 -1.33", "O8 | -1.40 3.58 0.64 | 0.02 0.01 0.02 | 0.02 0.00 | -1.33 -1.34", "O9 | -3.73 -1.19 -1.05 | -0.07 -0.05 0.00 | 0.02 0.00 | -1.39 -1.39", "Zr2 | -3.17 2.59 0.40 | 0.09 -0.12 -0.05 | 0.01 0.00 | 2.74 2.73", "Zr3 | -2.22 2.54 -4.88 | 0.01 -0.01 -0.01 | 0.01 0.00 | 2.73 2.73", "O10 | -4.21 4.05 1.60 | -0.01 0.02 0.01 | 0.00 0.00 | -1.38 -1.39", "Zr4 | -4.97 -2.28 -2.68 | 0.01 0.01 0.01 | 0.00 0.00 | 2.73 2.73"]}, "curves_in_HSE06": {"columns": "x | Q in u½Å | the cell's energy in eV above its own minimum, of Cd_Zr(+2) | of Cd_Zr(+1). Brackets mark a point that the curve leaves out, as one charge's electrons are changing their state there or before it, and a dash one that wasn't obtained.", "points": ["-1.69 | -4.70 | 2.611 | –", "-1.25 | -3.48 | 1.406 | –", "-0.82 | -2.30 | 0.605 | –", "-0.41 | -1.15 | 0.149 | (1.346)", "0.00 | 0.00 | 0.000 | (0.901)", "0.25 | 0.70 | 0.052 | 0.554", "0.50 | 1.39 | 0.199 | 0.259", "0.75 | 2.09 | (0.396) | 0.067", "1.00 | 2.79 | (0.471) | 0.000", "1.36 | 3.80 | (0.616) | 0.155", "1.71 | 4.76 | (1.054) | 0.618", "2.05 | 5.71 | (1.828) | 1.418", "2.39 | 6.67 | (3.000) | 2.620"]}, "host_crystal": {"primitive_cell_Å": ["5.1534 0.0000 -0.0098", "0.0000 5.2249 0.0000", "-0.8617 0.0000 5.2606"], "supercell_matrix": [[-1, -2, -1], [1, -2, 1], [-2, 1, 1]], "nearest_image_Å": 12.5, "means_over_directions_in_r²SCAN": {"optical_permittivity": 4.86, "static_permittivity": 20.1, "mean_longitudinal_optical_phonon_meV": 87}, "masses_of_one_band_and_valley_in_HSE06": {"electron": {"density_of_states": 3.1, "harmonic_mean": 1.4}, "hole": {"density_of_states": 3.3, "harmonic_mean": 2.6}}}, "notes_on_the_results": {"notes_with_values_in_HSE06_unless_they_name_another_method": ["The search for starts, in HSE06 or r²SCAN, met a state a little under its own lowest Cd_Zr(+2), at this charge or another, in which the host had rearranged further or another defect had formed. That state wasn't taken as a start.", "The search for starts, in HSE06 or r²SCAN, met a state a little under its own lowest Cd_Zr(+1), at this charge or another, in which the host had rearranged further or another defect had formed. That state wasn't taken as a start.", "In HSE06 and HISS the carrier changes its orbital on the defect between the minima. The curves keep to one orbital, so barriers beyond that change are less sure.", "In r²SCAN the level lies outside the gap, so one of the two charges would give up its carrier to a band.", "In r²SCAN the carrier's orbital reaches across much of the cell, so its values may depend on the cell's size.", "With no defect, this host traps two holes in HSE06 as an O–O bond, and this level is little deeper than that, if at all. "]}, "run_times": ["HSE06 relaxation and search for lower electronic states in our DFT code, 3 runs (144 atoms): 32 to 40 s each on one H100.", "HSE06 in our DFT code: both charges' relaxations, the points of both curves, and the searches for lower electronic states (144 atoms): 239 s on one H100.", "HSE06 relaxation of the perfect supercell, and band edges in the primitive cell, in our DFT code (144 atoms): 16 s on one H200.", "HSE06 electron–phonon couplings with the band edges in our DFT code (144 atoms): 101 s on one H100.", "DD-r²SCAN in our DFT code: both charges' relaxations, the points of both curves, and the searches for lower electronic states (144 atoms): 316 s on one H100.", "DD-r²SCAN relaxation of the perfect supercell, and band edges in the primitive cell, in our DFT code (144 atoms): 24 s on one H200.", "HISS in our DFT code: both charges' relaxations, the points of both curves, and the searches for lower electronic states (144 atoms): 324 s on one H100.", "HISS relaxation of the perfect supercell, and band edges in the primitive cell, in our DFT code (144 atoms): 33 s on one H200.", "r²SCAN in our DFT code: both charges' relaxations, the points of both curves, and the searches for lower electronic states (144 atoms): 1,131 s on 32 vCPUs (AMD EPYC 9755).", "r²SCAN relaxation of the perfect supercell, and band edges in the primitive cell, in our DFT code (144 atoms): 12 s on 32 vCPUs (AMD EPYC)."]}